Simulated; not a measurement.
{"formula": "Cu5In", "space_group": "P-62m", "property": "optical response and colour of a metal", "method": {"name": "r²SCAN", "program": "dft", "known_error": "In our tests on 21 metals, its reflectance near 633 nm missed the measured one by 4 percentage points in the median, but by 19 to 28 in copper, TiN and AuAl₂, and in an earlier test by 38 in VN."}, "notes": ["The spectrum is that of independent particles, without local fields or spin–orbit coupling. The free electrons' damping isn't calculated, but taken as 0.1 eV. The transitions between bands are smeared by 0.1 eV, and their lifetimes, which would smooth peaks and dips, are left out.", "A reflectance is a flat surface's at normal incidence, and the colour is that of its mirror reflection in daylight. They and ε are means over polarisations. The film is free-standing and has that mean ε, and the sunlight is AM1.5G. The sphere is far smaller than the wavelength, and a value for a range is a mean over photon energy.", "r²SCAN puts the filled d bands of Cu too high, so any transitions from them begin too low, in a true metal by some tenths of an eV.", "The lowest plasmon is taken as the first energy at which ε₁ rises through zero with an ε₂ under 2, or under 5 if that zero is sharp. The strongest peak of energy loss can lie far higher. Over 8 eV ε₁ often grazes zero, so the plasmon can be many eV wide, and another zero could have counted. Its energy hasn't been tested against measurement."], "structure": {"cell": {"a": 4.599, "c": 4.268}, "sites": [["Cu", "2c", "1/3", "2/3", 0], ["Cu", "3g", 0.3618, 0, 0.5], ["In", "1a", 0, 0, 0]], "relaxed_in": "r²SCAN", "starting_structure": "a calculated one from the Alexandria database"}, "values": {"unscreened_plasma_energy_of_free_electrons_eV": 8.16, "least_unscreened_plasma_energy_over_polarisations_eV": 7.73, "polarisation_of_plasmon_and_onset": "along c", "lowest_plasmon_eV": 12.25, "interband_onset_eV": null, "reflectance_percent": {"450 nm": 54, "550 nm": 75, "633 nm": 87, "650 nm": 88}, "permittivity_at_633_nm": {"ε1": -17, "ε2": 5.9}, "interband_ε2": {"0.5 eV": 5.4, "0.75 eV": 25, "1 eV": 39, "1.25 eV": 36, "1.5 eV": 15, "2 eV": 5.0, "3 eV": 6.3, "5 eV": 6.7}, "plasmonic_quality_−ε1/ε2_at_633_nm": 3.0, "colour_CIELAB": {"L*": 90, "a*": 1, "b*": 18, "C*": 18}, "sunlight_absorbed_by_an_opaque_piece_percent": 20, "daylight_through_a_10_nm_film_percent": 43, "width_of_hyperbolic_range_eV": 0.0, "absorption_of_a_small_sphere_in_water_um2_per_um3": {"400 to 700 nm": 28, "700 to 1350 nm": 1.5}, "mean_interband_ε2_from_800_to_2500_nm": 27}, "ground_state": {"method": "r²SCAN", "program": "dft", "energy_above_hull_meV_per_atom": 35, "magnetic_order": "none"}, "notes_on_the_results": {"notes": ["The free electrons' plasma energy is 8.16 eV (7.7 across c and 9.0 along c). The plasmon is given for light polarised along c, where the crystal conducts best. With the transitions between bands, the lowest plasmon lies at 12.25 eV, where that polarisation's ε₁ rises through zero and ε₂, with the free electrons' part, is 1.3.", "Up to 8 eV, the mean ε₂ of the transitions between bands has local peaks of 40 at 1.0 eV and 8.0 at 4.0 eV. For light polarised along c, the ε₂ of the transitions between bands is already over 1 at 0.3 eV, the lowest energy that is looked at, so no onset is given. A clear window, in which it stays under 1 just above the plasmon, is looked for only where the plasmon lies under 5 eV.", "At 633 nm, depending on the polarisation, it reflects 86% across c and 89% along c, a contrast of 4 points by the unrounded values.", "Between 0.5 and 5 eV, a small sphere of it in water absorbs with its most prominent peak at 3.04 eV, where its cross-section for each volume is 50 μm² per μm³ and ε is −3.1 + 5.6i for the polarisation that absorbs most. By 5 eV that cross-section has risen further, to 78. The sphere's plasmon needs ε₁ near −3.5 and a small ε₂."]}, "run_times": {"this_property": ["r²SCAN single point with independent-particle optics (6 atoms, 10×10×10 k-mesh, 82 bands, k·p interpolation between the k-points): 65 s on 4 vCPUs (AMD EPYC)."]}}